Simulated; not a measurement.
{"formula": "C17H17NO5", "space_group": "P-1", "property": "refractive index and optical absorption", "method": {"name": "r²SCAN+rVV10 by independent particles, moved to HSE06's gap, without excitons, local fields, phonons or spin–orbit coupling", "program": "dft", "known_error": "In our tests on three crystals of molecules or rare-gas atoms the refractive index was 6 to 9% too high, partly because their relaxed cells are denser than the measured ones."}, "notes": ["Local fields, which are strong in a molecule or a molecular ion, would lower the index most along its bonds, and can halve the birefringence, though they hardly changed a carbonate's.", "The onsets rest on HSE06's gap, which is too narrow in such crystals, and leave out excitons, which lower a real edge and so take back much of that error, or reverse it. In our two tests, that gap lay 0.3 and 0.4 eV above the measured edge of absorption.", "Coordinates of k are in the reciprocal axes of the conventional cell.", "The remaining notes are on the crystal's structure and ground state.", "In a crystal of molecules, the gap in r²SCAN+rVV10 was typically 35 to 45% narrower than by G₀W₀ in our tests."], "structure": {"cell": {"a": 7.807, "b": 9.692, "c": 10.501, "alpha": 71.18, "beta": 83.69, "gamma": 76.06}, "sites": [["C", "2i", -0.0081, 0.3241, 0.3497], ["C", "2i", 0.0254, 0.7057, 0.5141], ["C", "2i", 0.0812, 0.2915, 0.7038], ["C", "2i", 0.1047, 0.3155, 0.5581], ["C", "2i", 0.1415, 0.3755, 0.2745], ["C", "2i", 0.1821, 0.7634, 0.441], ["C", "2i", 0.1875, 0.8813, 0.8429], ["C", "2i", 0.2154, 0.2711, 0.9033], ["C", "2i", 0.2193, 0.7327, 0.923], ["C", "2i", 0.2474, 0.3667, 0.4865], ["C", "2i", 0.2681, 0.9714, 0.2844], ["C", "2i", 0.2849, 0.9221, 0.7227], ["C", "2i", 0.348, 0.6262, 0.8834], ["C", "2i", 0.401, 0.2151, 0.9518], ["C", "2i", 0.4143, 0.8156, 0.6838], ["C", "2i", 0.4176, 0.4514, 0.2787], ["C", "2i", 0.4475, 0.6667, 0.7641], ["H", "2i", 0.1049, 0.6926, 0.707], ["H", "2i", 0.0865, 0.9651, 0.8725], ["H", "2i", 0.133, 0.191, 0.9519], ["H", "2i", 0.1457, 0.6984, 0.0171], ["H", "2i", 0.1508, 0.3782, 0.9184], ["H", "2i", 0.2106, 0.0901, 0.2446], ["H", "2i", 0.2594, 0.0369, 0.6583], ["H", "2i", 0.2976, 0.9197, 0.2042], ["H", "2i", 0.3506, 0.3865, 0.5347], ["H", "2i", 0.3702, 0.511, 0.9471], ["H", "2i", 0.3881, 0.9523, 0.3374], ["H", "2i", 0.4025, 0.2092, 0.0571], ["H", "2i", 0.3668, 0.5439, 0.1909], ["H", "2i", 0.4556, 0.1046, 0.9411], ["H", "2i", 0.4864, 0.2889, 0.8939], ["H", "2i", 0.4894, 0.8487, 0.5899], ["H", "2i", 0.4747, 0.4943, 0.3444], ["O", "2i", 0.057, 0.7265, 0.2337], ["O", "2i", 0.135, 0.9081, 0.3747], ["O", "2i", 0.1691, 0.4009, 0.1526], ["O", "2i", 0.2272, 0.2908, 0.7595], ["O", "2i", 0.3314, 0.6886, 0.447], ["N", "2i", 0.2653, 0.3958, 0.3524]], "relaxed_in": "r²SCAN+rVV10", "starting_structure": "a measured one from the Crystallography Open Database"}, "values": {"refractive_index_at_long_wavelengths": 1.73, "electronic_permittivity": 3.0, "refractive_index_at_589_nm": 1.78, "refractive_index_at_589_nm_by_polarisation": {"at 7° from b": 1.66, "at 32° from a": 1.71, "at 34° from c": 1.95}, "birefringence_at_long_wavelengths": 0.245, "birefringence_at_589_nm": 0.284, "abbe_number": 21, "onset_of_direct_absorption_at_1_per_μm_eV": 4.11, "onset_above_band_gap_eV": 0.03, "onset_of_direct_absorption_at_10_per_μm_eV": 4.16, "direct_absorption_at_589_nm_per_μm": 0, "efficiency_of_an_ideal_solar_cell_0.5_μm_thick_by_direct_absorption_percent": 0.0}, "ground_state": {"method": "r²SCAN+rVV10", "program": "dft", "energy_above_hull_meV_per_atom": 198, "magnetic_order": "none"}, "notes_on_the_results": {"notes": ["Every transition is moved up by 0.81 eV, which makes the least direct gap 4.10 eV, as in HSE06. The band gap in HSE06 is 4.08 eV, and without phonons nothing is absorbed between the two.", "The transition across r²SCAN+rVV10's least direct gap, at the zone-boundary point k = (0, 0.5, 0), is forbidden or nearly so: its Kane energy 2|p|²/m is under 0.01 eV. The first transition at that point whose mean Kane energy is 1 eV or more lies 0.59 eV higher. But absorption is strong just above that gap, so the transition across the least direct gap doesn't describe the edge.", "Some polarisation reaches 1 per μm at 4.10 eV, and at 4.63 eV all of them do, a spread of 0.53 eV. The first polarisation lies at 26° from a and the last at 34° from a, 41° apart. In between, the strongest absorption falls back to 0.11 per μm, at 4.34 eV.", "Up to 11 eV, the mean ε₂, smoothed by 0.1 eV, has peaks of 4.8 at 4.7 eV, 5.5 at 6.2 eV, 1.3 at 7.8 eV and 1.5 at 10.0 eV.", "The remaining notes are on the crystal's structure and ground state.", "Its volume ends 7% smaller than in the measured structure from which it began. The calculation leaves out thermal and zero-point expansion."]}, "run_times": {"this_property": ["HSE06 single point with band energies (80 atoms, 8 k-points, bands at 4 k-points): 72 s on 32 vCPUs (Intel Xeon).", "r²SCAN+rVV10 single point with independent-particle optics (80 atoms, 30 k-points, 303 bands, k·p interpolation between the k-points): 1.7 min on 16 vCPUs (Intel Xeon).", "r²SCAN+rVV10 single point with independent-particle optics (80 atoms, 30 k-points, 1 k-point for the optics, 109 empty bands): 1.7 min on 16 vCPUs (Intel Xeon).", "Together these used 93 vCPU-minutes."]}}